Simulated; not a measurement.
{"formula": "Sc4TiPd5", "space_group": "P4/mmm", "property": "magnetic ordering temperature, exchange couplings and magnons", "method": {"name": "r²SCAN linear response, with a classical Monte Carlo", "program": "The DFT code and UppASD 6.0.2"}, "notes": ["The spins are turned slightly, with all the electrons free to relax, and the energy is mapped on E = −Σ J e·e over pairs of unit vectors, so a positive J favours parallel spins.", "The Curie–Weiss temperature is much rougher than an ordering temperature, and can have the wrong sign where couplings compete.", "A coupling's neighbours are the number of such pairs that an atom of its first site has, on average.", "The remaining notes are on the crystal's structure and ground state.", "r²SCAN can give a metal moments that are too large, or that the real one lacks, and can choose the wrong order."], "caution": "Some of these results are doubtful; see the notes after them.", "values": {"curie_temperature_K": null, "mean_field_temperature_K": 54, "curie_weiss_temperature_K": 54, "model_keeps_the_order": true, "magnon_bandwidth_meV": 47, "mean_spins_with_what_they_induce_μB": {"Ti": 0.89}, "chief_couplings": [{"pair": "Ti–Ti", "distance_Å": 3.28, "neighbours": 4, "J_meV": 1.46}, {"pair": "Ti–Ti", "distance_Å": 4.63, "neighbours": 4, "J_meV": 2.16}, {"pair": "Ti–Ti", "distance_Å": 6.55, "neighbours": 4, "J_meV": 0.54}, {"pair": "Ti–Ti", "distance_Å": 7.33, "neighbours": 8, "J_meV": -0.1}, {"pair": "Ti–Ti", "distance_Å": 9.27, "neighbours": 4, "J_meV": -0.11}, {"pair": "Ti–Ti", "distance_Å": 9.83, "neighbours": 4, "J_meV": -0.39}, {"pair": "Ti–Ti", "distance_Å": 16.26, "neighbours": 2, "J_meV": -0.14}, {"pair": "Ti–Ti", "distance_Å": 16.59, "neighbours": 8, "J_meV": 0.12}]}, "structure": {"cell": {"a": 3.276, "c": 16.264}, "sites": [["Sc", "2g", 0, 0, 0.1941], ["Sc", "2g", 0, 0, 0.3978], ["Ti", "1a", 0, 0, 0], ["Pd", "1d", 0.5, 0.5, 0.5], ["Pd", "2h", 0.5, 0.5, 0.0896], ["Pd", "2h", 0.5, 0.5, 0.2954]], "relaxed_in": "r²SCAN", "starting_structure": "a calculated one from the Alexandria database"}, "ground_state": {"method": "r²SCAN", "program": "dft", "energy_above_hull_meV_per_atom": 31, "magnetic_order": "ferromagnetic", "kind_of_order_is_decided_in_this_method": false}, "notes_on_the_results": {"notes": ["In this calculation it is a metal.", "All of one atom's couplings add up to: Ti +13.9 meV. The model fades them out between 12 and 24 Å, and each sum is of the faded ones, though the chief couplings are given whole.", "This order isn't quite stable in the model, but cooling it in UppASD finds nothing that is lower by a thousandth of its energy. But the DFT code, with all the couplings that its k-mesh gives and none faded out, warned that the order is unstable. So it is doubtful that the order holds, though the model keeps it.", "In a classical Monte Carlo (UppASD) it orders at 29 K, against 54 K in mean field. In two directions or three the order has next to no stiffness against a slow twist, since its couplings are weak there, or cancel. The Monte Carlo's figure then rests on what little holds the order together, and on the shape of the sample that was simulated, so it isn't given as a value. Whether and where the real crystal orders would also depend on quantum fluctuations and on the anisotropy, which is left out.", "The magnons are from linear spin-wave theory without anisotropy, and the long waves depend too much on distant couplings to be settled. The higher magnons would be broadened by the electrons' spin flips. The model holds these small moments at a fixed size, so its magnons may be far off.", "The response is on a k-mesh of 675 points, with a smearing of 0.1 eV.", "A metal's distant couplings converge slowly. In our test on 142 metals of up to 16 atoms, by the force theorem, a k-mesh 1.5 times as fine, with the couplings faded out by 36 Å, changed the mean-field temperature by a median 1%. It changed those stiffnesses and magnon speeds that we would give as values by a median 3%, and one in ten by over 14%, and it reversed the order's stability against small turns in 9 of the metals.", "The remaining notes are on the crystal's structure and ground state.", "The magnetic order is undecided, since the lowest states are too close to rank with confidence."]}, "run_times": {"this_property": ["r²SCAN single point (10 atoms, 98 k-points, spin-polarised, light settings): 14 s on 4 vCPUs (AMD EPYC).", "r²SCAN single point with exchange couplings (10 atoms, 675 k-points, spin-polarised): 11 min on 8 vCPUs (Intel Xeon).", "UppASD, classical Heisenberg Monte Carlo temperature scan with the model's ground state and spin waves (1 spin and 185 couplings per cell, supercells of some thousands of spins): 7.6 min on 2 vCPUs (AMD EPYC).", "Together these used 1.8 vCPU-hours."]}}